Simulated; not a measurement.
{"formula": "Ca3Zn9In2", "space_group": "Immm", "property": "orbital make-up of the electronic states", "method": {"name": "r²SCAN, with Löwdin's projections of the states", "program": "our DFT code", "known_error": "In our tests on 61 crystals, our DFT code and VASP agreed within 0.05 eV on a centre and 1 point on a share nine times in ten, but another choice of orbitals often changes a share by 10 to 60% of itself, and typically moves a centre by 0.1 eV, or by 0.3 for an early metal's d and 0.7 for a metal's p."}, "notes": ["Our DFT code projects the states on free atoms' orbitals, made orthogonal by Löwdin's method, and our own script averages over energy, so counts and shares are approximate.", "A shell's centre is the mean energy of the middle 80% of its filled states, over all its element's atoms, and its marks are the means around their 10% and 90% points. Its count includes its share of the bonds, so a formally empty shell has one too.", "In our tests against measurement (in arXiv:1505.05245 and arXiv:2007.11150), r²SCAN put the d states of Zn and Cd 1.6 to 3.2 eV too high.", "Energies are from the Fermi level, and states are counted down to −17 eV. A shell may have gaps between its marks, so its centre is a mean and needn't be a level. Weight in a distant band can pull a mark far out, and the centre too.", "Densities of states are of both spins, and are converged to about 5%, except beside narrow peaks and in dips. Those at the Fermi level are averaged over about 0.1 eV, so beside a steep edge they take in its tail.", "The empty d shell of Ca is projected on for the shares, and not for the counts.", "The d shell of Ca is wide enough to take in part of the neighbours' states, so its weight at the Fermi level can be too high.", "These states are calculated without spin–orbit coupling, which would split In 5p."], "caution": "Some of these results are doubtful; see the notes after them.", "structure": {"cell": {"a": 4.408, "b": 9.305, "c": 13.283}, "sites": [["Ca", "2a", 0, 0, 0], ["Ca", "4i", 0, 0, 0.2964], ["Zn", "2d", 0.5, 0, 0.5], ["Zn", "8l", 0, 0.2777, 0.1423], ["Zn", "8l", 0, 0.3638, 0.3312], ["In", "4h", 0, 0.1991, 0.5]], "relaxed_in": "r²SCAN", "starting_structure": "a calculated one from the Alexandria database"}, "values": {"filled_shells": {"Zn 3d": {"electrons_per_atom": 10.0, "centre_eV": -7.55, "lower_mark_eV": -7.9, "upper_mark_eV": -7.1}, "In 5s": {"electrons_per_atom": 1.6, "centre_eV": -5.93, "lower_mark_eV": -8.8, "upper_mark_eV": -2.1}, "In 5p": {"electrons_per_atom": 3.4, "centre_eV": -2.97, "lower_mark_eV": -6.9, "upper_mark_eV": -0.6}}, "states_at_the_fermi_level_per_eV_per_atom": 0.38, "mean_states_per_eV_per_atom_in_ranges_from_the_fermi_level": {"−1.5 to 0 eV": 0.38, "−0.3 to 0 eV": 0.36, "0 to 0.3 eV": 0.36, "0 to 1.5 eV": 0.35}, "shares_at_the_fermi_level_percent": {"Ca 3d": 32, "In 5p": 15, "In 5s": 2, "Zn 3d": 1, "the rest": 50}, "states_at_the_fermi_level_per_eV_per_atom_of_its_element": {"Ca 3d": 0.57, "Zn 3d": 0.007, "In 5s": 0.053, "In 5p": 0.39}}, "ground_state": {"method": "r²SCAN", "program": "our DFT code", "energy_above_hull_meV_per_atom": 56, "magnetic_order": "none"}, "notes_on_the_results": {"notes": ["Within 1.5 eV of the Fermi level the density of states, per eV and atom and averaged over about 0.1 eV, is highest (0.41) at +0.35 eV. Within 1.5 eV of the Fermi level it is lowest (0.29) at +0.70 eV.", "The rest of the states lies in shells that aren't named, such as most elements' outer s, or in no orbital, as between the atoms. At the Fermi level it is so large that the named shells are a poor description. Most metals' empty p shells aren't projected on, so their neighbours' counts and shares take in part of that weight."]}, "run_times": {"this_property": ["Our DFT code, r²SCAN single point with density of states, 2 runs (14 atoms, 9×9×9 k-mesh, 17×17×17 k-mesh for the density of states): 1.9 min each on 16 vCPUs (AMD EPYC).", "Of these, the runs added for the analysis of the shells (methods run: r²SCAN) used 30 vCPU-minutes.", "Of these, the runs added for the analysis of the Fermi level (methods run: r²SCAN) used 30 vCPU-minutes.", "A calculation may also rest on runs that weren't added for it."]}}